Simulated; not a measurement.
{"formula": "Ba2GeAs2", "space_group": "P2_1/c", "property": "doping limits", "method": {"name": "r²SCAN+rVV10 supercells of the charged native defects, at one k-point, corrected for their size, and set against HSE06's band edges", "program": "VASP 6.6.1, with our DFT code for the band edges and the permittivity, and pydefect 0.10.1 for the correction", "known_error": "Where two crystals' limits differed by 0.75 eV or more, the one with the lower value had reached the higher measured carrier density in 26 of 26 p-type pairs, mostly against three oxides, and 36 of 47 n-type ones, and in wide gaps the limits can be too hopeful by 0.7 eV or more."}, "notes": ["The limits are from vacancies of Ba, Ge and As; the vacancy of a whole Ge₂ group; interstitial Ba, Ge and As; the antisites Ba on Ge, Ba on As, Ge on Ba, Ge on As, As on Ba and As on Ge. Net charges are in brackets, with any spin. The elements' usual charges are no guide here, so each is taken with its electrons paired at growing charges of both signs, up to one that is too great for it, and beyond 4 only as far as its ions' full charges lead. One that involves only Ba keeps its usual charge, though. Unpaired electrons are tried where one of those states has a level for them. A listed state needn't be the defect's stable one anywhere in the gap, and at a high charge may include carriers that the host traps beside it. A defect that rebuilds its bonds in a way that wasn't calculated may cost less, which would make a limit too hopeful. No group was calculated as an interstitial. The supercell has 60 atoms, and its images lie 9.7 Å apart. There, at one mean-value k-point, away from Γ, VASP relaxed 201 defect structures with PBEsol, and then, with r²SCAN+rVV10, each defect's best at each charge that it held. A relaxation stops, often at its first step in the second functional, once it is predicted to gain under 4 meV more in the first or 8 meV in the second, and that gain is counted. One that runs out of steps may have up to 50 meV left. The size correction (after Kumagai and Oba) uses a static permittivity of 14.9 to 18.9 by axis.", "A limit is the Fermi level at which the first of these native defects costs nothing, and says nothing of whether a dopant dissolves or is shallow."], "caution": "The crystal's structure or ground state is in some doubt; see the notes after the results.", "values": {"host_band_gap_eV": 0.91, "p_type_limit_above_valence_band_eV": -0.59, "n_type_limit_below_conduction_band_eV": -0.36, "growth_for_these_limits": "the best for each doping", "are_only_lower_bounds": true}, "structure": {"cell": {"a": 8.743, "b": 9.69, "c": 7.662, "beta": 106.04}, "sites": [["Ba", "4e", 0.0034, 0.1418, 0.2577], ["Ba", "4e", 0.4824, 0.6625, 0.1022], ["Ge", "4e", 0.3604, 0.0318, 0.9756], ["As", "4e", 0.2363, 0.6003, 0.6637], ["As", "4e", 0.2436, 0.099, 0.6671]], "relaxed_in": "r²SCAN+rVV10", "starting_structure": "a calculated one from the Materials Project"}, "ground_state": {"method": "r²SCAN+rVV10", "program": "our DFT code", "energy_above_hull_meV_per_atom": 0, "magnetic_order": "none"}, "notes_on_the_results": {"notes": ["Aligned by the mean electrostatic potential, HSE06's valence-band top lies 0.15 eV below r²SCAN+rVV10's, and its conduction-band bottom 0.10 eV above r²SCAN+rVV10's, whose gap is 0.66 eV with the supercell's settings. The chemical potentials are bounded by the crystal's competing phases, calculated in our DFT code with r²SCAN+rVV10 at 0 K. Any lower form of its own formula is ignored.", "p-type limit: −0.59 eV, counted from the valence-band top into the gap, and so inside the band. Only with the Fermi level there would the As vacancy (+) and As on Ge (+) cost nothing. This is in the growth that favours p-type doping most, with chemical potentials, counted from the elements at 0 K, of −1.94 eV for Ba, 0.00 eV for Ge and −0.84 eV for As, in equilibrium with elemental Ge.", "In that growth, with the Fermi level at the valence-band top, the formation energies, in the order in which the donors would pin it, are 0.59 eV for the As vacancy (+), 0.59 eV for As on Ge (+), 1.40 eV for interstitial Ge (2+), 2.38 eV for interstitial As (3+), 0.90 eV for Ge on As (+), 2.89 eV for Ba on As (3+), 2.01 eV for Ge on Ba (2+), 2.40 eV for interstitial As (2+, spin 1/2), 2.59 eV for As on Ba (2+, spin 1/2), 2.68 eV for interstitial Ba (2+), 3.18 eV for Ba on As (2+, spin 1/2), 3.29 eV for Ba on Ge (2+), 1.70 eV for interstitial Ge (+, spin 1/2), 1.72 eV for interstitial As (+), 1.78 eV for Ge on Ba (+, spin 1/2), 2.24 eV for As on Ba (+), 3.03 eV for interstitial Ba (+, spin 1/2), 3.16 eV for Ba on Ge (+, spin 1/2) and 3.18 eV for Ba on As (+). Where a defect costs more at a greater charge, by these energies it never takes that charge with the Fermi level in the gap. Around the As vacancy (+), its nearest Ge (at first 2.39 Å away) moves about 0.25 Å inwards.", "n-type limit: −0.36 eV, counted from the conduction-band bottom into the gap, and so inside the band. Only with the Fermi level there would the Ge vacancy (4−) and Ge on As (−) cost nothing. This is in the growth that favours n-type doping most, with chemical potentials, counted from the elements at 0 K, of −1.91 eV for Ba, 0.00 eV for Ge and −0.87 eV for As, in equilibrium with elemental Ge.", "In that growth, with the Fermi level at the conduction-band bottom, the formation energies, in the order in which the acceptors would pin it, are 1.45 eV for the Ge vacancy (4−), 0.36 eV for Ge on As (−), 1.11 eV for As on Ge (3−), 1.15 eV for the Ge vacancy (3−, spin 1/2), 1.68 eV for the Ge₂ vacancy (4−), 0.96 eV for As on Ge (2−, spin 1/2), 1.01 eV for the Ba vacancy (2−), 1.07 eV for the Ge vacancy (2−), 1.69 eV for the As vacancy (3−), 2.40 eV for Ge on Ba (4−), 1.93 eV for Ge on Ba (3−, spin 1/2), 2.69 eV for Ba on Ge (4−), 2.76 eV for interstitial Ge (4−), 3.54 eV for As on Ba (5−), 2.13 eV for the Ge₂ vacancy (3−, spin 1/2), 1.51 eV for Ge on Ba (2−), 0.75 eV for the As vacancy (−), 1.54 eV for the As vacancy (2−, spin 1/2), 2.43 eV for As on Ba (3−), 2.48 eV for interstitial Ge (3−, spin 1/2), 2.51 eV for Ba on Ge (3−, spin 1/2), 2.59 eV for interstitial As (3−), 0.87 eV for As on Ge (−), 2.04 eV for interstitial Ge (2−), 2.27 eV for As on Ba (2−, spin 1/2), 2.35 eV for Ba on Ge (2−), 2.43 eV for interstitial As (2−, spin 1/2), 2.63 eV for the Ge₂ vacancy (2−, spin 1), 1.48 eV for the Ba vacancy (−, spin 1/2), 4.52 eV for Ba on As (3−), 1.57 eV for interstitial As (−), 1.60 eV for Ge on Ba (−, spin 1/2), 2.03 eV for interstitial Ge (−, spin 1/2), 2.18 eV for As on Ba (−), 4.47 eV for Ba on As (2−, spin 1/2), 2.59 eV for Ba on Ge (−, spin 1/2), 3.55 eV for the Ge₂ vacancy (−, spin 1/2) and 3.55 eV for Ba on As (−). Where a defect costs more at a greater charge, by these energies it never takes that charge with the Fermi level in the gap. Around the Ge vacancy (4−), its 2 nearest As (at first 2.40 Å away) move by 0.2 to 0.5 Å outwards, and its nearest Ge (at first 2.44 Å away) moves about 0.35 Å inwards, and one As and one Ge have formed a bond of 2.64 Å.", "The Ge vacancy (2+), the Ge vacancy (4+), the Ge vacancy (3+), the Ge vacancy (+), the As vacancy (3+), the As vacancy (2+), the Ge₂ vacancy (2+), the Ge₂ vacancy (+), interstitial Ge (4+), interstitial Ge (3+), Ba on Ge (4+), Ba on Ge (3+), Ba on As (5+), Ba on As (4+), Ge on Ba (4+), Ge on Ba (3+), Ge on As (3+), Ge on As (2+), As on Ba (3+), As on Ge (3+), As on Ge (2+) and the Ge vacancy (−) are left out, since each doesn't hold that charge here, and takes electrons from the valence band or from distant atoms. The Ge₂ vacancy (6−), the Ge₂ vacancy (5−), Ge on As (3−), Ge on As (2−), As on Ba (4−), As on Ge (5−) and As on Ge (4−) are left out, since each doesn't hold that charge here, and gives electrons to the conduction band or to distant atoms. Whether a defect holds a charge was tested only in PBEsol or r²SCAN, so a state that is left out might be held with the Fermi level between r²SCAN's band edge and HSE06's. Both limits lie beyond r²SCAN's own band edges, so such a state could pin the Fermi level sooner. A hole or an electron in a wide orbital that is made of a band's own states is taken to move with that band's edge from r²SCAN to HSE06. The formation energies above include that change, which is 0.15 eV for interstitial Ge (+, spin 1/2), 0.15 eV for interstitial As (2+, spin 1/2), 0.30 eV for Ba on Ge (2+), 0.15 eV for Ba on Ge (+, spin 1/2), 0.15 eV for Ba on As (2+, spin 1/2), 0.30 eV for Ge on Ba (2+), 0.15 eV for Ge on Ba (+, spin 1/2), 0.15 eV for As on Ba (2+, spin 1/2), 0.39 eV for the As vacancy (3−), 0.29 eV for the As vacancy (2−, spin 1/2), 0.15 eV for the Ge₂ vacancy (−, spin 1/2), 0.19 eV for interstitial Ge (2−), 0.39 eV for interstitial Ge (4−), 0.10 eV for interstitial Ge (−, spin 1/2), 0.29 eV for interstitial Ge (3−, spin 1/2), 0.19 eV for interstitial As (3−), 0.10 eV for interstitial As (2−, spin 1/2), 0.19 eV for Ba on Ge (4−), 0.10 eV for Ba on Ge (3−, spin 1/2), 0.19 eV for Ba on As (3−), 0.29 eV for Ba on As (2−, spin 1/2), 0.39 eV for Ge on Ba (4−), 0.19 eV for Ge on Ba (3−, spin 1/2), 0.19 eV for As on Ba (3−), 0.19 eV for As on Ba (5−) and 0.10 eV for As on Ba (2−, spin 1/2).", "A separate study of the Ge vacancy found a state at a charge of +2 that isn't counted here. In the same growth it would put the p-type limit at −0.40 eV, so the one that is given may be too hopeful.", "The remaining notes are on the crystal's structure and ground state.", "At its size, the gap in r²SCAN+rVV10 is typically 20 to 40% too narrow, by our tests, and can be under half the real one."]}, "run_times": {"this_property": ["Our DFT code, r²SCAN single point (20 atoms, 16 k-points): 16 s on 4 vCPUs (AMD EPYC).", "Our DFT code, r²SCAN single point (20 atoms, 72 k-points): 14 s on 16 vCPUs (AMD EPYC).", "Our DFT code, r²SCAN single point with band energies, 3 runs (20 atoms, 40 k-points): from 13 s (bands at 29 k-points) to 34 s (bands at 99 k-points) on 16 vCPUs (AMD EPYC), summing to 62 s.", "Our DFT code, HSE06 single point with band energies (20 atoms, 24 k-points, bands at 3 k-points): 4.5 min on 32 vCPUs (AMD EPYC).", "Our DFT code, r²SCAN single point with band energies (20 atoms, 36 k-points, bands at 4 k-points): 10 s on 16 vCPUs (Intel Xeon).", "Our DFT code, r²SCAN DFPT Γ-point phonons, permittivity and Born charges with their ground state (20 atoms, 40 k-points, further k-points of its own for the field's response): 3.9 min on 16 vCPUs (AMD EPYC).", "pydefect, finite-size charge corrections, 262 runs: 2 to 3 s each on 4 vCPUs (AMD EPYC), summing to 10 min.", "Its runs, timed or not, include those on the perfect crystal, and any on an element, but not those behind its hull of competing phases."]}}